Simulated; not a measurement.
{"formula": "Rb2LiScF6", "space_group": "Fm-3m", "property": "refractive index and optical absorption", "method": {"name": "r²SCAN by independent particles, moved to HSE06's gap, without excitons, local fields, phonons or spin–orbit coupling", "program": "dft", "known_error": "In our tests on 54 crystals with direct gaps over 1.2 eV, it missed the refractive index measured below the gap by 3% on average, while Abbe numbers were about a quarter too high, and absorption near the edge was often only half the measured."}, "notes": ["The onsets rest on HSE06's gap, which is too narrow in such halides, and leave out excitons, which lower a real edge and so take back part of that error. In our tests on five, that gap lay from 1.5 eV under the measured edge of absorption to 0.3 above it.", "The remaining notes are on the crystal's structure and ground state.", "The gap of a halide in r²SCAN is typically 25 to 35% too narrow, by our tests."], "structure": {"cell": {"a": 8.31}, "sites": [["Rb", "8c", 0.25, 0.25, 0.25], ["Li", "4a", 0, 0, 0], ["Sc", "4b", 0.5, 0.5, 0.5], ["F", "24e", 0.2563, 0, 0]], "relaxed_in": "r²SCAN", "starting_structure": "a calculated one from the Materials Project"}, "values": {"refractive_index_at_long_wavelengths": 1.48, "electronic_permittivity": 2.19, "refractive_index_at_589_nm": 1.49, "abbe_number": 99, "onset_of_direct_absorption_at_1_per_μm_eV": 9.46, "onset_above_band_gap_eV": 0.07, "onset_of_direct_absorption_at_10_per_μm_eV": 9.58, "direct_absorption_at_589_nm_per_μm": 0, "efficiency_of_an_ideal_solar_cell_0.5_μm_thick_by_direct_absorption_percent": 0.0}, "ground_state": {"method": "r²SCAN", "program": "dft", "energy_above_hull_meV_per_atom": 0, "magnetic_order": "none"}, "notes_on_the_results": {"notes": ["Every transition is moved up by 1.81 eV, which makes the least direct gap 9.39 eV, as in HSE06. That is also its band gap.", "The transition across r²SCAN's least direct gap, at Γ, is forbidden or nearly so: its Kane energy 2|p|²/m is under 0.01 eV. The first transition at that point whose mean Kane energy is 1 eV or more lies 0.16 eV higher.", "Up to 16 eV, the mean ε₂, smoothed by 0.1 eV, has peaks of 3.0 at 10.0 eV, 2.4 at 12.0 eV and 2.7 at 12.6 eV."]}, "run_times": {"this_property": ["HSE06 single point (10 atoms, 4×4×4 k-mesh): 7 s on 16 vCPUs (Intel Xeon).", "r²SCAN single point with independent-particle optics (10 atoms, 5×5×5 k-mesh, 80 bands, k·p interpolation between the k-points): 40 s on 4 vCPUs (AMD EPYC).", "r²SCAN single point with independent-particle optics (10 atoms, 5×5×5 k-mesh, 1 k-point for the optics, 31 empty bands): 3 s on 4 vCPUs (AMD EPYC).", "Together these used 4.7 vCPU-minutes."]}}